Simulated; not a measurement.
{"formula": "HgS2O6F2", "space_group": "P-3", "property": "orbital make-up of the electronic states", "method": {"name": "r²SCAN+rVV10, with Löwdin's projections of the states", "program": "our DFT code", "known_error": "In our tests on 61 crystals, our DFT code and VASP agreed within 0.05 eV on a centre and 1 point on a share nine times in ten, but another choice of orbitals often changes a share by 10 to 60% of itself, and typically moves a centre by 0.1 eV, or by 0.3 for an early metal's d and 0.7 for a metal's p."}, "notes": ["Our DFT code projects the states on free atoms' orbitals, made orthogonal by Löwdin's method, and our own script averages over energy, so counts and shares are approximate.", "A shell's centre is the mean energy of the middle 80% of its filled states, over all its element's atoms, and its marks are the means around their 10% and 90% points. Its count includes its share of the bonds, so a formally empty shell has one too.", "What a shell has below the lowest energy that is counted, as in the 2s bands of N, O and F, is left out, so its count can be short.", "Energies are from the valence-band top, and states are counted down to −12 eV, or −17 for Hg 5d. A shell may have gaps between its marks, so its centre is a mean and needn't be a level. Weight in a distant band can pull a mark far out, and the centre too.", "The shares of the highest filled and the lowest empty state are means over any states that are degenerate with them. Those within 0.3 eV can differ, since a flatter band nearby can outweigh that state.", "These states are calculated without spin–orbit coupling, which would split Hg 5d.", "The remaining notes are on the crystal's structure and ground state.", "The gap in r²SCAN+rVV10 is typically 20 to 30% too narrow, by our tests."], "caution": "Some of these results are doubtful; see the notes after them.", "structure": {"cell": {"a": 5.114, "c": 7.044}, "sites": [["Hg", "1a", 0, 0, 0], ["S", "2d", "1/3", "2/3", 0.244], ["O", "6g", 0.054, 0.3947, 0.1954], ["F", "2d", "1/3", "2/3", 0.4654]], "relaxed_in": "r²SCAN+rVV10", "starting_structure": "a calculated one from the Alexandria database"}, "values": {"filled_shells": {"Hg 5d": {"electrons_per_atom": 9.9, "centre_eV": -4.24, "lower_mark_eV": -5.9, "upper_mark_eV": -1.8}, "S 3p": {"electrons_per_atom": 1.3, "centre_eV": -6.38, "lower_mark_eV": -8.5, "upper_mark_eV": -3.0}, "O 2p": {"electrons_per_atom": 4.9, "centre_eV": -3.11, "lower_mark_eV": -7.0, "upper_mark_eV": -0.8}, "F 2p": {"electrons_per_atom": 5.4, "centre_eV": -5.07, "lower_mark_eV": -8.9, "upper_mark_eV": -2.5}}, "shares_within_0.3_eV_of_the_valence_band_top_percent": {"O 2p": 86, "Hg 5d": 12, "F 2p": 1, "the rest": 1}, "shares_within_0.3_eV_of_the_conduction_band_bottom_percent": {"O 2p": 14, "F 2p": 4, "S 3p": 2, "the rest": 80}, "shares_of_the_highest_filled_state_percent": {"O 2p": 85, "Hg 5d": 13, "F 2p": 1, "the rest": 1}, "shares_of_the_lowest_empty_state_percent": {"O 2p": 13, "F 2p": 4, "S 3p": 1, "the rest": 81}}, "ground_state": {"method": "r²SCAN+rVV10", "program": "our DFT code", "energy_above_hull_meV_per_atom": 0, "magnetic_order": "none"}, "notes_on_the_results": {"notes": ["The rest of the states lies in shells that aren't named, such as most elements' outer s, or in no orbital, as between the atoms. At the conduction-band bottom it is so large that the named shells are a poor description. Most metals' empty p shells aren't projected on, so their neighbours' counts and shares take in part of that weight."]}, "run_times": {"this_property": ["Our DFT code, r²SCAN+rVV10 single point with density of states (11 atoms, 144 k-points, 1,352-point k-mesh for the density of states): 23 s on 16 vCPUs (Intel Xeon)."]}}